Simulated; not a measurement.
{"formula": "Ag5BiS5", "space_group": "C2/m", "property": "plasma frequency and Fermi velocity", "method": {"name": "r²SCAN", "program": "The DFT code and BoltzTraP2 26.3.1", "known_error": "In our tests on 28 metals, its plasma frequencies missed the measured ones by 13% in the median and were mostly too high, most of all in the magnets Fe and FeSn, at 1.7 and 2.6 times the measured."}, "notes": ["BoltzTraP2 interpolated the bands from 2018 irreducible k-points. The sums over the Fermi surface are at 300 K, without spin–orbit coupling. The plasma frequency is Drude's, unscreened. All electrons are taken to have one mean free path λ, which isn't calculated. Correlations that make electrons heavier are left out."], "structure": {"cell": {"a": 11.975, "b": 5.294, "c": 7.613, "beta": 108.48}, "sites": [["Ag", "2a", 0, 0, 0], ["Ag", "4i", 0.3378, 0, 0.6816], ["Ag", "4i", 0.3445, 0, 0.1602], ["Bi", "2c", 0, 0, 0.5], ["S", "2d", 0, 0.5, 0.5], ["S", "4i", 0.1556, 0, 0.3021], ["S", "4i", 0.1749, 0, 0.8414]], "relaxed_in": "r²SCAN", "starting_structure": "a calculated one from the Alexandria database"}, "values": {"plasma_frequency_eV": 3.2, "rms_fermi_velocity_1e5_m_per_s": 4.64, "resistivity_times_mean_free_path_1e-16_ohm_m2": 23.5, "lowest_plasma_frequency_eV": 2.23, "highest_plasma_frequency_eV": 4.08, "resistivity_times_mean_free_path_along_best_axis_1e-16_ohm_m2": 14.3, "resistivity_times_mean_free_path_along_worst_axis_1e-16_ohm_m2": 45.8}, "ground_state": {"method": "r²SCAN", "program": "dft", "energy_above_hull_meV_per_atom": 83, "magnetic_order": "none"}, "notes_on_the_results": {"notes": ["The plasma frequency is 4.08 eV along b, 3.03 at 9° from [10−1] and 2.23 at 18° from [101], with a root mean square of 3.20. On their own k-mesh, these sums have 0.38 states per eV and atom at the Fermi level.", "The resistivity times λ is 14.3 × 10⁻¹⁶ Ω m² along b, 27.8 at 13° from [10−1] and 45.8 at 14° from [101], with a harmonic mean of 23.5."]}, "run_times": {"this_property": ["r²SCAN single point with band energies, 8 runs (11 atoms, 200 k-points): from 11 s (bands at 86 k-points) to 26 s (bands at 1,009 k-points) on 16 vCPUs (AMD EPYC), summing to 2.8 min.", "BoltzTraP2, band interpolation and Boltzmann transport, 4 runs (11 atoms, 4 bands): from 3 s (86 irreducible k-points) to 16 s (2,018 irreducible k-points) on 4 vCPUs (Intel Xeon), summing to 25 s.", "Together these used 46 vCPU-minutes."]}}